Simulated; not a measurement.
{"formula": "BiRhBr6", "space_group": "C2", "property": "spin–orbit splittings at the band edges", "method": {"name": "r²SCAN with spin–orbit coupling", "program": "dft", "known_error": "In our tests on 11 semiconductors with no atom heavier than tellurium, r²SCAN's split-off energies were typically 5% under the measured ones (in Carrier and Wei, arXiv:cond-mat/0403409), while its gaps are usually too narrow, and its spin splittings have had only one test against measurement (Sakano et al., arXiv:1205.3005)."}, "notes": ["The bands, and so the gap, were made self-consistent with spin–orbit coupling, with no atom moved.", "Coordinates of k are in the reciprocal axes of the conventional cell.", "The remaining notes are on the crystal's structure and ground state.", "In our tests on compounds of Rh, Ir, Pd, Pt or Au with oxygen or a halogen, the gap in r²SCAN+rVV10 was typically 30 to 50% narrower than HSE06's, which may itself be too wide."], "values": {"r²SCAN_gap_without_the_coupling_eV": 1.38, "r²SCAN_gap_with_the_coupling_eV": 1.31, "valence_top_at": "near k = (0, 0.12, 0.5)", "conduction_bottom_at": "near k = (0, 0.92, 0.5)", "valence_spin_splitting_meV": 38, "valence_spin_splitting_coefficient_α_eV_Å": 0.29, "conduction_spin_splitting_meV": 8, "conduction_spin_splitting_coefficient_α_eV_Å": 0.09}, "structure": {"cell": {"a": 6.79, "b": 11.78, "c": 6.545, "beta": 109.93}, "sites": [["Bi", "2a", 0, 0, 0], ["Rh", "2a", 0, 0.6676, 0], ["Br", "4c", 0.2206, 0.6717, 0.7629], ["Br", "4c", 0.2311, 0.8125, 0.249], ["Br", "4c", 0.2219, 0.5182, 0.2453]], "relaxed_in": "r²SCAN+rVV10", "starting_structure": "a calculated one from the Open Quantum Materials Database"}, "ground_state": {"method": "r²SCAN+rVV10", "program": "dft", "energy_above_hull_meV_per_atom": 32, "magnetic_order": "none"}, "notes_on_the_results": {"notes": ["Without the coupling, neither edge is a threefold level that lies clear of the other bands, so no split-off energy is given.", "Spins at the valence edge: the band's two branches lie 38 meV apart. The edge lies 0.067 Å⁻¹ from the zone-boundary point k = (0, 0, 0.5), where time reversal makes them meet, and 11 meV higher than the band there. Near that point they part by 2αk, with a linear coefficient α of 0.29 eV Å across [0 0 1] and next to nothing along it. The spins point towards the point or away from it, in a radial pattern, one way where k lies roughly along [1 0 3] and the other way where it lies across that. Their component along any one axis makes up at most 54% of their squared length, with each direction of k weighted by its splitting squared. Rashba's pattern makes up 3% of the spins' squared length, with the same weights.", "Spins at the conduction edge: the band's two branches lie 7.7 meV apart. The edge lies 0.044 Å⁻¹ from the zone-boundary point k = (0, 1, 0.5), where time reversal makes them meet, and 1.3 meV lower than the band there. Near that point they part by 2αk, with a linear coefficient α of 0.09 eV Å along [0 1 0], under 0.05 roughly along [3 0 −1], and next to nothing at right angles to both. The spins mix Rashba's pattern with a radial one. Their component along any one axis makes up at most 79% of their squared length, with each direction of k weighted by its splitting squared. Rashba's pattern makes up 18% of the spins' squared length, with the same weights."]}, "run_times": {"this_property": ["r²SCAN single point, 2 runs (8 atoms): 11 s (36 k-points) and 32 s (180 k-points) on 4 vCPUs (Intel Xeon).", "r²SCAN single point with band energies, 3 runs (8 atoms, 36 k-points): from 12 s (bands at 99 k-points) to 25 s (bands at 66 k-points) on 4 vCPUs, summing to 55 s.", "r²SCAN+SOC single point with band energies (8 atoms, 36 k-points, with a search for the band edges over many further k-points): 39 s on 16 vCPUs (Intel Xeon).", "Together these used 17 vCPU-minutes."]}}